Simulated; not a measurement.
{"formula": "Ti4Ag3", "space_group": "I4/mmm", "property": "optical response and colour of a metal", "method": {"name": "r²SCAN", "program": "dft", "known_error": "In our tests on 21 metals, its reflectance near 633 nm missed the measured one by 4 percentage points in the median, but by 19 to 28 in copper, TiN and AuAl₂, and in an earlier test by 38 in VN."}, "notes": ["The spectrum is that of independent particles, without local fields or spin–orbit coupling. The free electrons' damping isn't calculated, but taken as 0.1 eV. The transitions between bands are smeared by 0.1 eV, and their lifetimes, which would smooth peaks and dips, are left out.", "A reflectance is a flat surface's at normal incidence, and the colour is that of its mirror reflection in daylight. They and ε are means over polarisations. The film is free-standing and has that mean ε, and the sunlight is AM1.5G. The sphere is far smaller than the wavelength, and a value for a range is a mean over photon energy.", "r²SCAN puts the filled d bands of Ag too high, so any transitions from them begin too low, in a true metal by some tenths of an eV.", "The lowest plasmon is taken as the first energy at which ε₁ rises through zero with an ε₂ under 2, or under 5 if that zero is sharp. The strongest peak of energy loss can lie far higher. Over 8 eV ε₁ often grazes zero, so the plasmon can be many eV wide, and another zero could have counted. Its energy hasn't been tested against measurement."], "values": {"unscreened_plasma_energy_of_free_electrons_eV": 3.99, "polarisation_of_plasmon_and_onset": "none, as they are those of the mean ε", "lowest_plasmon_eV": 11.07, "interband_onset_eV": null, "reflectance_percent": {"450 nm": 64, "550 nm": 62, "633 nm": 61, "650 nm": 62}, "permittivity_at_633_nm": {"ε1": -2.9, "ε2": 29}, "interband_ε2": {"0.5 eV": 46, "0.75 eV": 35, "1 eV": 28, "1.25 eV": 33, "1.5 eV": 32, "2 eV": 28, "3 eV": 11, "5 eV": 5.4}, "plasmonic_quality_−ε1/ε2_at_633_nm": 0.1, "colour_CIELAB": {"L*": 83, "a*": -1, "b*": 0, "C*": 1}, "sunlight_absorbed_by_an_opaque_piece_percent": 39, "daylight_through_a_10_nm_film_percent": 16, "width_of_hyperbolic_range_eV": 0.0, "absorption_of_a_small_sphere_in_water_um2_per_um3": {"400 to 700 nm": 14, "700 to 1350 nm": 4.0}, "mean_interband_ε2_from_800_to_2500_nm": 33}, "structure": {"cell": {"a": 2.905, "c": 28.381}, "sites": [["Ti", "4e", 0, 0, 0.1399], ["Ti", "4e", 0, 0, 0.4265], ["Ag", "2a", 0, 0, 0], ["Ag", "4e", 0, 0, 0.2866]], "relaxed_in": "r²SCAN", "starting_structure": "a guess, made by putting other elements into another crystal's structure, and relaxing or resizing it with learned potentials"}, "ground_state": {"method": "r²SCAN", "program": "dft", "energy_above_hull_meV_per_atom": 1, "magnetic_order": "none"}, "notes_on_the_results": {"notes": ["The free electrons' plasma energy is 3.99 eV (3.9 across c and 4.1 along c). The mean ε₁ first rises through zero at 0.85 eV, but with an ε₂ of 35 that is too damped to count as a plasmon. The lowest zero that is sharp, or has little loss, is the plasmon at 11.07 eV.", "Up to 8 eV, the mean ε₂ of the transitions between bands has local peaks of 34 at 1.6 eV and 7.6 at 5.6 eV. It is already over 1 at 0.3 eV, the lowest energy that is looked at, so no onset is given. A clear window, in which it stays under 1 just above the plasmon, is looked for only where the plasmon lies under 5 eV.", "At 633 nm, depending on the polarisation, it reflects 60% across c and 63% along c, a contrast of 3 points.", "Between 0.5 and 5 eV, a small sphere of it in water absorbs with its most prominent peak at 4.86 eV, where its cross-section for each volume is 91 μm² per μm³ and ε is −2.7 + 4.8i for the polarisation that absorbs most. The sphere's plasmon needs ε₁ near −3.5 and a small ε₂.", "From 3.47 eV to 3.71 eV, ε₁ is negative for one polarisation and positive for another, and that is the widest of several such stretches. But to count as hyperbolic it has to be larger in size than ε₂ in both, and no such range is 0.05 eV wide. Within that stretch it comes nearest at 3.56 eV, where ε is −4.8 + 12i across c and 0.40 + 10i along c."]}, "run_times": {"this_property": ["r²SCAN single point with independent-particle optics (7 atoms, 484 k-points, 56 empty bands): 19 min on 4 vCPUs (AMD EPYC)."]}}